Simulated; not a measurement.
{"formula": "Pd6Cu5Ga", "space_group": "Cmmm", "property": "plasma frequency and Fermi velocity", "method": {"name": "r²SCAN", "program": "The DFT code and BoltzTraP2 26.3.1", "known_error": "In our tests on 28 metals, its plasma frequencies missed the measured ones by 13% in the median and were mostly too high, most of all in the magnets Fe and FeSn, at 1.7 and 2.6 times the measured."}, "notes": ["BoltzTraP2 interpolated the bands from 1530 irreducible k-points. The sums over the Fermi surface are at 300 K, without spin–orbit coupling. The plasma frequency is Drude's, unscreened. All electrons are taken to have one mean free path λ, which isn't calculated. Correlations that make electrons heavier are left out."], "values": {"plasma_frequency_eV": 5.41, "rms_fermi_velocity_1e5_m_per_s": 8.4, "resistivity_times_mean_free_path_1e-16_ohm_m2": 14.4, "lowest_plasma_frequency_eV": 5.24, "highest_plasma_frequency_eV": 5.56, "resistivity_times_mean_free_path_along_best_axis_1e-16_ohm_m2": 13.6, "resistivity_times_mean_free_path_along_worst_axis_1e-16_ohm_m2": 15.0}, "structure": {"cell": {"a": 4.228, "b": 12.676, "c": 5.974}, "sites": [["Pd", "4k", 0, 0, 0.2539], ["Pd", "8n", 0, 0.3353, 0.25], ["Cu", "2b", 0.5, 0, 0], ["Cu", "4i", 0, 0.1671, 0], ["Cu", "4j", 0, 0.1711, 0.5], ["Ga", "2c", 0.5, 0, 0.5]], "relaxed_in": "r²SCAN", "starting_structure": "a calculated one from the Open Quantum Materials Database"}, "ground_state": {"method": "r²SCAN", "program": "dft", "energy_above_hull_meV_per_atom": 0, "magnetic_order": "none"}, "notes_on_the_results": {"notes": ["The plasma frequency is 5.56 eV along c, 5.43 along b and 5.24 along a, with a root mean square of 5.41. On their own k-mesh, these sums have 0.21 states per eV and atom at the Fermi level.", "The resistivity times λ is 13.6 × 10⁻¹⁶ Ω m² along c, 14.8 along b and 15.0 along a, with a harmonic mean of 14.4."]}, "run_times": {"this_property": ["r²SCAN single point with band energies, 9 runs (12 atoms, 270 k-points): from 14 s (bands at 99 k-points) to 30 s (bands at 320 k-points) on 16 vCPUs (AMD EPYC), summing to 3.5 min.", "BoltzTraP2, band interpolation and Boltzmann transport, 4 runs (12 atoms, 8 bands): from 8 s (99 irreducible k-points) to 19 s (1,530 irreducible k-points) on 4 vCPUs (Intel Xeon), summing to 47 s.", "Together these used 60 vCPU-minutes."]}}